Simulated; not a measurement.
{"formula": "PbZrO3", "space_group": "P4mm", "property": "spontaneous polarisation and its reversal", "method": {"name": "r²SCAN, by the Berry phase along a path from a relaxed non-polar structure, at 0 K", "program": "The DFT code, with our own scripts for that structure, the path, the branch and the barrier", "known_error": "In our tests on 22 ferroelectric phases, the polarisation at 0 K was typically 28% from the one measured at finite temperature and usually too high, by half or more in all five with barriers under 5 meV per atom. At worst it was 6.6 times the measured one in SrBi₂Ta₂O₉ and 3.5 times in Sn₂P₂S₆, or 1.9 and 2.3 times other published values, which we took up only after seeing those misses. No measurement tests the barrier or the field."}, "notes": ["The polarisation is the change from the reference, a non-polar structure halfway to the reversed crystal, on the one branch that the Berry phase follows over 6 points of a path from there to the crystal, which are interpolated and not relaxed. It is the charge that this route carries, and one that moves other atoms, or turns whole molecules, can give another size or the opposite sign.", "The reference was relaxed with its symmetry held, and is given with its own axes, origin and order of sites.", "The shifts of the crystal's sites run from the reference to the crystal, and are measured from the mean of the O atoms.", "The reference is the top of the path. Another route could be easier.", "The ideal field comes from the path's steepest slope of the energy against the polarisation, with the whole crystal turning over at once. Real crystals switch at far lower fields, by moving the walls between domains, if they don't break down first.", "Where a cation has a lone pair, as Pb, Bi and Sn can, r²SCAN can greatly overstate the polar distortion, as it did in PbTiO₃ and Sn₂P₂S₆.", "The values leave out spin–orbit coupling.", "The remaining notes are on the crystal's structure and ground state.", "The gap in r²SCAN is typically 20 to 30% too narrow, by our tests.", "With spin–orbit coupling a gap in r²SCAN is usually too narrow, so it needn't be nearer the real one than the gap without."], "caution": "Some of these results are doubtful; see the notes after them.", "structure": {"cell": {"a": 4.134, "c": 4.281}, "sites": [["Pb", "1a", 0, 0, 0], ["Zr", "1b", 0.5, 0.5, 0.4279], ["O", "1b", 0.5, 0.5, 0.8878], ["O", "2c", 0.5, 0, 0.3483]], "relaxed_in": "r²SCAN", "starting_structure": "a calculated one from the Open Quantum Materials Database"}, "values": {"spontaneous_polarisation_μC_per_cm2": 73.7, "switching_barrier_upper_bound_meV_per_atom": 43.4, "polar_well_depth_upper_bound_meV_per_atom": 43.4, "ideal_switching_field_upper_bound_MV_per_cm": 10.1, "its_components_along_the_axes_μC_per_cm2": {"c": 73.7}, "quanta_between_branches_μC_per_cm2": {"c": 93.8}, "shifts_along_the_polarisation_Å": {"Pb": 0.59, "Zr": 0.28, "O1": 0.11, "O2": -0.06}, "reference_band_gap_eV": 2.85, "reference_energy_above_the_crystal_meV_per_atom": 43.4, "reference_structure": {"space_group": "Pm-3m", "cell": {"a": 4.16}, "sites": [["Pb", "1a", 0, 0, 0], ["Zr", "1b", 0.5, 0.5, 0.5], ["O", "3c", 0, 0.5, 0.5]]}}, "ground_state": {"method": "r²SCAN", "program": "dft", "energy_above_hull_meV_per_atom": 48, "magnetic_order": "none"}, "notes_on_the_results": {"notes": ["The path has a gap at every point that was calculated.", "The search went on to far references, which take a large shear, or a shift of over 1.2 Å for some atom or 0.56 Å as a root mean square, but any that DFT was given couldn't be relaxed, or changed too far as it relaxed.", "The remaining notes are on the crystal's structure and ground state.", "Another structure of this formula, a measured one (COD 2003071) in space group Pbam, lies 14 meV per atom below the crystal."]}, "run_times": {"this_property": ["r²SCAN relaxation, 2 runs (5 atoms, 128 k-points): 5 s (5 steps) and 28 s (16 steps) on 4 vCPUs (AMD EPYC).", "r²SCAN relaxation, 2 runs (5 atoms, 6 steps): 8 s (504 k-points) and 13 s (1,232 k-points) on 16 vCPUs (AMD EPYC).", "r²SCAN single point (5 atoms, 500 k-points): 4 s on 4 vCPUs (AMD EPYC).", "r²SCAN single point with band energies, 3 runs (5 atoms, 128 k-points): from 3 s (bands at 7 k-points) to 13 s (bands at 19 k-points) on 4 vCPUs (AMD EPYC), summing to 22 s.", "r²SCAN single point with Berry-phase polarisation, 6 runs (5 atoms, 6×6×6 k-mesh): 5 to 8 s each on 4 vCPUs (AMD EPYC), summing to 39 s.", "Together these used 12 vCPU-minutes."]}}